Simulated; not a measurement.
{"formula": "V6MoMn", "space_group": "P4/mmm", "property": "relaxed structure and formation energy", "method": {"name": "r²SCAN", "program": "dft", "known_error": "On magnetic metals in our tests, it missed measured formation enthalpies by 0.08 eV per atom and volumes by 2% on average. Its competing phases and elements may have used any of our builds. Put on one zero, their energies agreed within 0.13 meV per atom in nine of ten, but about one magnetic run in fifty ended in another state."}, "notes": ["A learned potential took the relaxation's first steps, and DFT finished it. No distortion of lower symmetry was looked for, except any that an order of spins or orbitals brings, so the crystal may be unstable against one.", "The hull is built from a list of measured and predicted phases of these elements, in the same method. Most of those were relaxed by a learned potential and then loosely by DFT, which in a few left the potential's cell as it was.", "In our tests the cohesive energies of 22 transition metals missed by 0.4 eV per atom on average, and a compound carries its elements' errors in proportion.", "The states at the Fermi level are averaged over about 0.1 eV.", "A label such as V1 counts that element's sites, in the structure's order.", "The formation energy is relative to bcc V, bcc Mo and antiferromagnetic δ-Mn (lower in r²SCAN than its usual form).", "Our list of phases has no other structure of this formula, so none was compared.", "r²SCAN can give a metal moments that are too large, or that the real one lacks, and can choose the wrong order."], "values": {"formation_energy_eV_per_atom": -0.059, "energy_above_hull_meV_per_atom": 45, "cohesive_energy_eV_per_atom": 4.67, "band_gap_eV": 0.0, "states_at_fermi_level_per_eV_per_atom": 1.11, "unenhanced_sommerfeld_coefficient_mJ_per_K2_per_mol_of_atoms": 2.62, "density_g_per_cm3": 7.12, "volume_Å3_per_atom": 13.32, "magnetic_order": "antiferromagnetic", "kind_of_order_is_decided_in_this_method": true, "net_moment_μB_per_formula_unit": 0.0, "dimensions_of_bonding": 3, "is_polar": false, "nearest_neighbours_Å": {"V–Mn": 2.57, "V–V": 2.57, "V–Mo": 2.6}, "neighbours": {"V1": "8 V at 2.57 Å, 4 Mn at 2.98 Å and 2 Mo at 2.99 Å", "V2": "8 V at 2.60 Å, 4 Mo at 2.98 Å and 2 Mn at 2.99 Å", "V3": "10 V (4 at 2.57 to 2.60 and 6 at 2.94 to 3.04 Å), 2 Mn at 2.57 Å and 2 Mo at 2.60 Å", "Mo": "14 V (8 at 2.60, 4 at 2.98 and 2 at 2.99 Å)", "Mn": "14 V (8 at 2.57, 4 at 2.98 and 2 at 2.99 Å)"}, "lowest_mixture_of_other_formulas": [{"formula": "V14Mo", "space_group": "P-1", "share_of_atoms": 0.525, "formation_energy_eV_per_atom": -0.04, "structure_is_from": "our own calculations"}, {"formula": "VMn", "space_group": "Pm-3m", "share_of_atoms": 0.25, "formation_energy_eV_per_atom": -0.224, "structure_is_from": "the Materials Project"}, {"formula": "V3Mo2", "space_group": "R-3m", "share_of_atoms": 0.225, "formation_energy_eV_per_atom": -0.121, "structure_is_by_analogy": true}], "energy_above_that_mixture_meV_per_atom": 45}, "structure": {"cell": {"a": 4.22, "c": 5.982}, "sites": [["V", "1a", 0, 0, 0], ["V", "1d", 0.5, 0.5, 0.5], ["V", "4i", 0, 0.5, 0.2459], ["Mo", "1b", 0, 0, 0.5], ["Mn", "1c", 0.5, 0.5, 0]], "relaxed_in": "r²SCAN", "before_relaxation": {"source": "a calculated one from the Open Quantum Materials Database", "space_group": "P4/mmm", "cell": {"a": 4.196, "c": 5.96}, "sites": [["V", "1a", 0, 0, 0], ["V", "1d", 0.5, 0.5, 0.5], ["V", "4i", 0, 0.5, 0.2414], ["Mo", "1b", 0, 0, 0.5], ["Mn", "1c", 0.5, 0.5, 0]]}}, "notes_on_the_results": {"notes": ["The relaxed crystal is itself among the listed phases, one from OQMD."]}, "run_times": {"relaxation_and_ground_state": ["The learned potential PET-OMat, first guess at the structure, which DFT may not use (8 atoms): 8 s on 4 vCPUs (AMD EPYC).", "r²SCAN single point, 40 runs: from 7 s (8 atoms, 294 k-points, light settings) to 55 s (16 atoms, 144 k-points, spin-polarised, light settings) on 4 vCPUs (AMD EPYC), summing to 13 min.", "r²SCAN single point, 7 runs (16 atoms, spin-polarised): from 12 s (144 k-points, light settings) to 29 s (128 k-points, light settings) on 16 vCPUs (AMD EPYC), summing to 2.4 min.", "r²SCAN relaxation, 10 runs (spin-polarised): from 14 s (8 atoms, 392 k-points, 6 steps) to 60 s (16 atoms, 432 k-points, 4 steps) on 16 vCPUs (AMD EPYC), summing to 4.4 min.", "r²SCAN single point, 3 runs (16 atoms, spin-polarised, light settings): from 60 s (144 k-points) to 67 s (147 k-points) on 16 vCPUs (AMD EPYC), summing to 3.1 min.", "r²SCAN single point, 2 runs (8 atoms, spin-polarised): 31 s (96 k-points) and 48 s (256 k-points, light settings) on 4 vCPUs (AMD EPYC).", "r²SCAN single point with band energies (16 atoms, 432 k-points, bands at 121 k-points, spin-polarised): 33 s on 16 vCPUs (AMD EPYC).", "Together these used 3.8 vCPU-hours."]}}